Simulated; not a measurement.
{"fragment": "CH3OH", "formula": "CH4O", "covered_by": "I*, 6 in the cell, or 5.3 a nm²", "face": "Mo(110)", "about": "Part of a network of reactions for the thermal atomic layer deposition of Mo on itself. The slab was cut from the crystal at rev-vdW-DF2's lattice (a = 3.149 Å), and is 6.7 Å thick, with its lowest 50% of atoms held. In rev-vdW-DF2's tests of this slab with Cl, CO and an adatom, a finer k-mesh than the energies' moved an energy of adsorption by up to 0.03 eV (1.5%), a wider cell (where the site was the same) by 0.02 eV (0.8%), and more held layers by 0.02 eV (0.9%), where the percentages are of those energies' mean size. ", "method": "Plane-wave PAW DFT in our DFT code. rev-vdW-DF2 made the structures and vibrations, from starts that learned potentials proposed, and r²SCAN+rVV10, optB88-vdW and RPBE are single points on those structures. optB88-vdW is close kin to rev-vdW-DF2, so their agreement shows little. RPBE has no dispersion, so it binds large fragments too weakly, to the slab and to each other. A star marks what is adsorbed. Energies are electronic, with no zero-point energy unless they say so. PET-MAD ran with D3 dispersion. The slab is Mo64, with its lowest 32 atoms held, in a cell of 1.12 nm² by 27.5 Å, with a dipole correction. Its k-mesh is 2×2 shifted for structures and 3×3 for energies, which are extrapolated from a Gaussian smearing of 0.2 eV. Each energy had a search for lower electronic states. rev-vdW-DF2's also tested for a magnet, and the other methods have spin only where it found one. In a bond or a structure the slab's atoms are marked (s) and the layer's (l), and z is from the slab's highest atom under the layer alone. Atoms count as bonded within 1.22 times the sum of their covalent radii plus 0.1 Å, and hollows of different stacking aren't told apart. Wavenumbers are with the slab held still, so by the reduced mass the stretch of a bond to one of its atoms is too low, by up to about half where that atom is much the lighter. The layer is held still too, so the stretch of a heavy atom's bond to one of its light atoms can be several times too low. The layer's copies are spectators, and whatever the equation names is added to them. Every structure has that same count, which stay whole on the slab but are arranged anew, and its energy is taken against the layer alone, as its own search arranged it, which needn't be the lowest way. What is added can squeeze the spectators into the rest of a small cell, which can cost more than on a wide face at this coverage. Only a metal atom that is added, bare or in a complex, may bond to spectators, and not if one of its ligands is their like. Any other bond to one counts as another species, and so as another step. Whether such a layer would form, or last at a process's temperature, isn't tested here.", "the_layer_alone_in_rev-vdW-DF2": {"copies_by_their_bonds": {"I to 3 Mo": 6}}, "known_errors": ["Against 9 binding energies of H, O and small molecules on Ru, Rh and Ir, derived from measurements, the mean absolute error was 0.33 eV (29% of the mean size) in rev-vdW-DF2, 0.49 (43%) in r²SCAN+rVV10, 0.33 (29%) in optB88-vdW and 0.29 (25%) in RPBE. In rev-vdW-DF2, all of them were too strong. RPBE's error is mostly that of NH₃ and two alkanes, which it binds too weakly or not at all. In rev-vdW-DF2, 7 differences between them of over 0.2 eV (0.61 on average) were 25% off, and 100% had the right sign. So rev-vdW-DF2 missed our pass mark (0.2 eV and 25%, with differences under 50% off and 85% right in sign). Trends between faces are barely tested. No measured case had a halogen, a precursor or a large ligand, or was on Mo or a compound.", "That check is of clean faces. Among spectators only two values were checked, water's binding among O on Ru and CO's barrier to burning among O on Rh (with 0.44 of a layer, against the measured 0.5), and the mean absolute error was 0.18 eV (20% of the mean size) in rev-vdW-DF2, 0.33 (37%) in r²SCAN+rVV10, 0.18 (21%) in optB88-vdW and 0.27 (30%) in RPBE. These are too few for a pass.", "A lower arrangement may exist. A fragment that is no step's reactant has seldom had such a start.", "Of 161 random states and tops on covered faces, a search twice as long from another seed found one lower by over 0.1 eV for 29 (18%), by 1.12 eV at most, and only a higher one for 25. It found one for 1 of the 2 that had none.", "In 14 random cases with no spin in the narrower cells, VASP's r²SCAN+rVV10 gave the saddles' heights over their two ends within 0.008 eV of this program's on average (1.0% of their mean size), and 0.04 eV at worst."], "search": "The learned potential PET-MAD relaxed 72 starts, and then 32 changes to the lowest. Another learned potential relaxed the lowest again. DFT relaxed 4 of the proposed structures.", "reaction": "CH3OH(g) → CH3OH*", "its_energy_eV": {"covered": {"rev-vdW-DF2": -0.7, "r²SCAN+rVV10": -0.87, "optB88-vdW": -0.73, "RPBE": 0.1, "range": "0.97 eV, 162% of their mean size (0.17 eV without RPBE)", "signs": "differ, but only by RPBE's"}, "clean": {"rev-vdW-DF2": -0.84, "r²SCAN+rVV10": -0.96, "optB88-vdW": -0.87, "RPBE": -0.27}}, "rise_from_the_clean_face_eV": {"rev-vdW-DF2": 0.14, "r²SCAN+rVV10": 0.1, "optB88-vdW": 0.14, "RPBE": 0.38, "range": "0.28 eV, 147% of their mean size (0.04 eV without RPBE)", "signs": "agree"}, "in_rev-vdW-DF2": {"bonded": "O to 1 Mo", "bonded_on_the_clean_face": "O to 1 Mo", "bonds_to_the_slab_Å": {"O5–Mo(s)": [2.24]}, "own_bonds_Å": {"C1–H2": 1.1, "C1–H3": 1.09, "C1–H4": 1.1, "C1–O5": 1.44, "O5–H6": 0.98}, "bader_charge_e": -0.02, "bader_charges_e": {"C1": 0.45, "H2": 0.02, "H3": 0.05, "H4": 0.02, "O5": -1.12, "H6": 0.56}, "work_function_eV": {"the_layer_alone": 4.17, "with_it": 3.79}, "wavenumbers_cm-1": "85 106 112 157 175 249 361 967 1040 1125 1281 1406 1431 1438 2936 3010 3055 3493", "to_the_nearest_spectators_Å": ["H4–I(l) 3.26", "H3–I(l) 3.30", "H6–I(l) 3.31"], "structure_Å": "C1 0.00 0.00 3.41; H2 -0.73 -0.01 4.24; H3 0.26 1.03 3.15; H4 0.91 -0.56 3.69; O5 -0.61 -0.59 2.24; H6 -0.81 -1.54 2.39; Mo(s) -0.38 -0.38 0.02; I(l) 3.53 0.71 2.22; I(l) 1.49 3.98 2.34; I(l) 1.80 -3.56 2.27"}, "run_times": ["a search for a fragment's layers with the learned potential PET-MAD (74 atoms): 528 s on 16 vCPUs (AMD EPYC).", "anneals by molecular dynamics, and relaxations with a learned potential, and not DFT (70 atoms): 91 s on one shared H100.", "relaxations with a learned potential, and not DFT, 2 runs (70 to 76 atoms): 1 to 2 s each on one shared H100.", "rev-vdW-DF2 relaxation of a slab in our DFT code, 9 runs (70 to 76 atoms): 46 to 695 s each on 16 vCPUs (AMD EPYC, Intel Xeon).", "rev-vdW-DF2 single point on a slab in our DFT code, with a search for lower electronic states, 4 runs (70 to 76 atoms): 26 to 388 s each on 16 vCPUs (AMD EPYC, Intel Xeon).", "a search for a fragment's poses with the learned potential PET-MAD (70 atoms): 112 s on 16 vCPUs (AMD EPYC).", "a search for a fragment's poses among spectators with the learned potential PET-MAD (76 atoms): 304 s on 16 vCPUs (Intel Xeon).", "r²SCAN+rVV10 single point on a slab in our DFT code, with a search for lower electronic states, 2 runs (70 to 76 atoms): 209 to 221 s each on 16 vCPUs (AMD EPYC).", "optB88-vdW single point on a slab in our DFT code, with a search for lower electronic states, 2 runs (70 to 76 atoms): 52 to 154 s each on 16 vCPUs (AMD EPYC, Intel Xeon).", "RPBE single point on a slab in our DFT code, with a search for lower electronic states, 2 runs (70 to 76 atoms): 61 to 98 s each on 16 vCPUs (AMD EPYC, Intel Xeon).", "rev-vdW-DF2 force constants of an adsorbate by finite differences in our DFT code (76 atoms): 1,467 s on 16 vCPUs (Intel Xeon)."]}